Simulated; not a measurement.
{"formula": "CeHgV2O8", "space_group": "I-4m2", "property": "orbital make-up of the electronic states", "method": {"name": "r²SCAN, with Löwdin's projections of the states", "program": "our DFT code", "known_error": "In our tests on 61 crystals, our DFT code and VASP agreed within 0.05 eV on a centre and 1 point on a share nine times in ten, but another choice of orbitals often changes a share by 10 to 60% of itself, and typically moves a centre by 0.1 eV, or by 0.3 for an early metal's d and 0.7 for a metal's p."}, "notes": ["Our DFT code projects the states on free atoms' orbitals, made orthogonal by Löwdin's method, and our own script averages over energy, so counts and shares are approximate.", "A shell's centre is the mean energy of the middle 80% of its filled states, over all its element's atoms, and its marks are the means around their 10% and 90% points. Its count includes its share of the bonds, so a formally empty shell has one too.", "What a shell has below the lowest energy that is counted, as in the 2s bands of N, O and F, is left out, so its count can be short.", "Energies are from the valence-band top, and states are counted down to −12 eV, or −17 for Hg 5d. A shell may have gaps between its marks, so its centre is a mean and needn't be a level. Weight in a distant band can pull a mark far out, and the centre too.", "The shares of the highest filled and the lowest empty state are means over any states that are degenerate with them. Those within 0.3 eV can differ, since a flatter band nearby can outweigh that state.", "The rest of the states lies in shells that aren't named, such as most elements' outer s, or in no orbital, as between the atoms. Most metals' empty p shells aren't projected on, so their neighbours' counts and shares take in part of that weight.", "The d shell of Ce is wide enough to take in part of the neighbours' states, so its weight in the filled states can be too high.", "These states are calculated without spin–orbit coupling, which would split Ce 4f and Hg 5d.", "The remaining notes are on the crystal's structure and ground state.", "The gap in r²SCAN is typically 20 to 30% too narrow, by our tests.", "With spin–orbit coupling a gap in r²SCAN is usually too narrow, so it needn't be nearer the real one than the gap without."], "structure": {"cell": {"a": 7.157, "c": 6.439}, "sites": [["Ce", "2a", 0, 0, 0], ["Hg", "2c", 0, 0.5, 0.25], ["V", "2b", 0, 0, 0.5], ["V", "2d", 0, 0.5, 0.75], ["O", "8i", 0.1804, 0, 0.675], ["O", "8i", 0.3078, 0, 0.0926]], "relaxed_in": "r²SCAN", "starting_structure": "a calculated one, made by putting other elements into a structure from the Materials Project or the Crystallography Open Database and relaxing it with the learned potential PET-OMat"}, "values": {"filled_shells": {"Ce 5d": {"electrons_per_atom": 1.3, "centre_eV": -2.8, "lower_mark_eV": -4.3, "upper_mark_eV": -1.0}, "Ce 4f": {"electrons_per_atom": 0.8, "centre_eV": -1.42, "lower_mark_eV": -3.0, "upper_mark_eV": -0.3}, "Hg 5d": {"electrons_per_atom": 9.9, "centre_eV": -4.13, "lower_mark_eV": -5.0, "upper_mark_eV": -1.2}, "V 3d": {"electrons_per_atom": 2.9, "centre_eV": -2.86, "lower_mark_eV": -4.2, "upper_mark_eV": -1.5}, "O 2p": {"electrons_per_atom": 4.8, "centre_eV": -1.87, "lower_mark_eV": -4.0, "upper_mark_eV": -0.3}}, "shares_within_0.3_eV_of_the_valence_band_top_percent": {"O 2p": 88, "Hg 5d": 7, "Ce 4f": 2, "V 3d": 2, "the rest": 2}, "shares_within_0.3_eV_of_the_conduction_band_bottom_percent": {"Ce 4f": 92, "O 2p": 4, "V 3d": 2, "the rest": 1}, "shares_of_the_highest_filled_state_percent": {"O 2p": 84, "Hg 5d": 9, "Ce 4f": 3, "V 3d": 2, "the rest": 2}, "shares_of_the_lowest_empty_state_percent": {"Ce 4f": 97, "V 3d": 2, "O 2p": 1}}, "ground_state": {"method": "r²SCAN", "program": "our DFT code", "energy_above_hull_meV_per_atom": 2, "magnetic_order": "none"}, "run_times": {"this_property": ["Our DFT code, r²SCAN single point with density of states (12 atoms, 6×6×6 k-mesh, 12×12×12 k-mesh for the density of states): 28 s on 16 vCPUs (Intel Xeon)."]}}